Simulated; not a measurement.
{"formula": "KLiPuS3", "space_group": "Cmcm", "property": "effective masses", "method": {"name": "r²SCAN without spin–orbit coupling or phonons, as the bare bands' conductivity masses, averaged over each edge's carriers at 300 K", "program": "The DFT code and BoltzTraP2 26.3.1", "known_error": "We have no test on magnets or on bands as narrow as its electrons', whose masses depend strongly on the functional, and whose real carriers often hop as small polarons."}, "notes": ["A carrier's mass is the harmonic mean over directions.", "The distance to the next band is the least at one k-point, among the states within 0.1 eV of the edge.", "A density-of-states mass is that of one band with both spins which would hold as many carriers.", "The moments are held in their order, which a real crystal may have lost at 300 K. Another order, even of nearly the same energy, can halve or double a heavy mass.", "Values are capped at 50 mₑ. A heavier mass is only rough, and the interpolation's noise can make it far too light.", "In reality an actinide's 5f bands are much changed by spin–orbit coupling and by correlation, which are left out, so the figures for any edge that is made of them are only a rough guide.", "Coordinates of k are in the reciprocal axes of the conventional cell.", "The remaining notes are on the crystal's structure and ground state.", "A partly filled 5f shell has several states in r²SCAN, and a calculation can end in one that is up to 0.1 eV per atom above the lowest, with another gap and another ranking of the magnetic orders.", "r²SCAN puts the filled 5f levels of plutonium too high and the empty ones too low, so the real gap may be much wider than r²SCAN's.", "r²SCAN can choose the wrong magnetic order, or give one to a crystal that really has none."], "caution": "Some of these results are doubtful; see the notes after them.", "structure": {"cell": {"a": 4.093, "b": 13.661, "c": 10.468}, "sites": [["K", "4c", 0, 0.2612, 0.25], ["Li", "4c", 0, 0.5372, 0.25], ["Pu", "4a", 0, 0, 0], ["S", "4c", 0, 0.944, 0.25], ["S", "8f", 0, 0.3778, 0.5525]], "relaxed_in": "r²SCAN", "starting_structure": "a calculated one from the Open Quantum Materials Database"}, "values": {"electron_mass_mₑ": 6.3, "electron_masses_by_direction_mₑ": {"along c": 2.8, "along a": 8.4, "along b": "over 50"}, "electron_density_of_states_mass_mₑ": 9.1, "effective_density_of_conduction_states_at_300_K_per_cm3": 6.9e+20, "conduction_bottom_at": "zone-boundary point k = (0.5, 0.5, 0)", "distance_to_the_next_conduction_band_of_its_spin_eV": 0.0, "distance_to_the_conduction_bottom_of_the_other_spin_eV": 1.17, "hole_mass_mₑ": 1.6, "hole_masses_by_direction_mₑ": {"along a": 0.85, "along c": 1.5, "along b": 14}, "hole_density_of_states_mass_mₑ": 3.0, "effective_density_of_valence_states_at_300_K_per_cm3": 1.3e+20, "valence_top_at": "Γ", "distance_to_the_next_valence_band_of_its_spin_eV": 0.0, "distance_to_the_valence_top_of_the_other_spin_eV": 0.67}, "ground_state": {"method": "r²SCAN", "program": "dft", "energy_above_hull_meV_per_atom": 1, "magnetic_order": "ferromagnetic", "kind_of_order_is_decided_in_this_method": false}, "notes_on_the_results": {"notes": ["Electrons, whose edge lies at the zone-boundary point k = (0.5, 0.5, 0): 2.82 mₑ along c, 8.43 along a and over 490 along b, with a harmonic mean of 6.31. Their density-of-states mass, that of one band with both spins which would hold as many carriers as all their valleys do, is 9.07 mₑ. At the edge's own wavevector, the next band of its spin lies 0.03 eV higher. Among the states within 0.1 eV of the edge, that vertical distance falls to zero. The other spin's edge lies about 1.17 eV higher.", "The gap of these bands, 0.51 eV, is well under HSE06's, 1.55, so their edges may be other states than the real ones, or have other shapes.", "The remaining notes are on the crystal's structure and ground state.", "The ground state's moments on plutonium are the spins alone, without the orbital moments that spin–orbit coupling brings. The real moments on plutonium, and their order, may be quite different, or they may vanish.", "The magnetic order is undecided, since the lowest states are too close to rank with confidence."]}, "run_times": {"this_property": ["r²SCAN single point with band energies, 7 runs (12 atoms, 144 k-points, spin-polarised): from 33 s (bands at 266 k-points) to 81 s (bands at 236 k-points) on 16 vCPUs, summing to 5.8 min.", "BoltzTraP2, band interpolation and Boltzmann transport (12 atoms, 10 bands, 758 irreducible k-points): 16 s on 4 vCPUs (AMD EPYC).", "Together these used 94 vCPU-minutes."]}}